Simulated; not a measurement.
{"formula": "KSrZnF6", "space_group": "Imma", "property": "magnetic ground state among collinear orders", "method": {"name": "r²SCAN", "program": "dft", "known_error": "On insulators without a U in our tests, it told rightly whether a magnet has a net moment or is an antiferromagnet in 124 of 135, missed measured ordered moments by 0.4 μB on average, and gave an order to 9 of 22 that really have none. Its competing phases and elements may have used any of our builds. Put on one zero, their energies agreed within 0.13 meV per atom in nine of ten, but about one magnetic run in fifty ended in another state."}, "notes": ["The moments are spins alone, and a site's is that within a sphere whose radius is about 0.4 of its atom's shortest bond.", "A label such as F3 counts that element's sites, in the structure's order."], "caution": "Some of these results are doubtful; see the notes after them.", "values": {"magnetic_order": "antiferromagnetic", "kind_of_order_is_decided_in_this_method": true, "net_moment_μB_per_formula_unit": 0.0, "site_moments_μB": {"Zn": [0.28, -0.28], "F3": [0.15, -0.15]}, "list_of_orders": [{"order": "the ground state's order (spins opposed in all of the Zn–Zn pairs at 3.81 Å and all at 6.19 Å)", "energy_meV_per_magnetic_atom": -13.0}, {"order": "spins opposed in none of the Zn–Zn pairs at 3.81 Å and all at 6.19 Å", "energy_meV_per_magnetic_atom": -12.3}, {"order": "spins opposed in half of the Zn–Zn pairs at 3.81 Å and half at 6.19 Å", "energy_meV_per_magnetic_atom": -7.4}, {"order": "spins opposed in all of the Zn–Zn pairs at 3.81 Å and half at 6.19 Å", "energy_meV_per_magnetic_atom": -6.7}, {"order": "parallel spins", "energy_meV_per_magnetic_atom": 0}]}, "structure": {"cell": {"a": 7.638, "b": 7.721, "c": 9.646}, "sites": [["K", "4e", 0, 0.25, 0.5879], ["Sr", "4a", 0, 0, 0], ["Zn", "4c", 0.25, 0.25, 0.25], ["F", "4e", 0, 0.25, 0.1695], ["F", "4e", 0, 0.25, 0.8579], ["F", "16j", 0.2053, 0.0793, 0.383]], "relaxed_in": "r²SCAN", "starting_structure": "a calculated one from the Alexandria database"}, "ground_state": {"method": "r²SCAN", "program": "dft", "energy_above_hull_meV_per_atom": 40}, "notes_on_the_results": {"notes": ["By their coarse meshes of k-points, the list's energies can be several meV off.", "Spins are opposed in all of the Zn–Zn pairs at 3.82 Å. The spins form alternating (101) layers, 3.0 Å apart.", "This is the lowest state found from nine collinear starts. The list's distances and energies, per Zn, are from rougher runs with fewer k-points, on the structure relaxed from parallel spins. With the two compared states relaxed and with the full k-points, this state lies 13.3 meV per Zn below parallel spins. The list leaves out further states, from −6.4 up. In the list, the state at 0 is a metal.", "Where a spin is spread over several atoms, as here, the gap in r²SCAN was typically about half of HSE06's in our tests."]}}